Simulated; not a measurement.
{"conductor": "Ta2N (anti-CdI2 type)", "space_group": "P-3m1 (164)", "shape": "a free-standing wire along [2-1-10]", "atoms_in_the_bare_cut's_repeat": "Ta8N4", "nominal_diameter_nm_at_r²SCAN's_lattice": 0.81, "series": ["The wires of Ta2N (anti-CdI2 type) along [2-1-10]", "Conductors' bare wires of about 0.8 nm in diameter"], "about": "The ballistic conductance counts the channels that are open along the current, with the atoms at rest. It's the most that this perfect periodic structure could pass, with ideal contacts, and isn't a resistivity: a real line conducts far less once it's longer than a mean free path, and roughness can scatter its surface's states most.", "method": "Plane-wave PAW DFT in VASP, in r²SCAN, PBEsol and RPBE, at 450 eV, with the datasets N and Ta_pv, about 11 Å of vacuum and no dipole correction. The structure is r²SCAN's, and in PBEsol and RPBE it's scaled evenly to that method's own bulk volume, without being relaxed again. The self-consistent run, which gives the work function, has a Gaussian smearing of 0.06 eV, and k-points that span 60 Å or more. In its fixed potential we took the bands and their slopes at 84 k-points in r²SCAN, on a mesh that is 4 times as fine near the Fermi level. Our own script then continued each level linearly across its cell of that mesh, found the chemical potential at 300 K, and averaged the number of open channels over the electrons' energies. The bulk's values are calculated likewise, along the same direction. The nominal diameter and cross-section are those of a cylinder that holds the conductor's atoms at the bulk's mean volume for an atom. The excess energy is at 0 K, over as much of the bulk crystal as its atoms make. 1 fΩ m² is 10⁻¹⁵ Ω m², and one quantum is 77.5 µS.", "structure_found_by": "Of the round cuts of about this diameter through the crystal, we took the one that breaks the fewest bonds for its girth and keeps near the formula, by a count of bonds and not by DFT. It keeps r²SCAN's bulk lattice along its axis, in the shortest repeat. PBEsol relaxed all its atoms, both as cut and from a shaken start with no symmetry. The shaken one ended no lower, to within 5 meV, so r²SCAN then relaxed the other. Longer repeats and other packings weren't searched, so it needn't be the lowest form, and a real wire might reconstruct or break up. r²SCAN's relaxation has 0.1 eV of smearing, and k-points that span 80 Å or more. With those it also tried a start with parallel moments and one with mixed signs. The cell is 0.104 eV lower with moments, so it was relaxed again with them, and the other methods start from those. Each method's final run also started from larger moments, whose state is taken, with no further relaxation, if it's over 3 meV lower. r²SCAN was also searched again with its final run's settings, from parallel and mixed moments, and the lowest settled state is taken if it's over 3 meV lower, in that method alone and with no further relaxation. Another magnetic order may be lower still.", "tests": "Our sums gave free electrons' exact conductance within 1% in one, two and three dimensions, but they can miscount at a node or a small gap, usually upwards, unless the mesh there is very fine. Several metals' bulk conductances are within about 1% of those that a second code, our DFT code, gave by another method, and CoSi's and CuAl2's within 3%. A finer mesh moved most tested bulks' by at most about 1%. In six wires, of Cu, Ru, Mo, NiAl, CoSi and NbAs, a cutoff of 600 eV, 5 Å more vacuum or denser k-points in the self-consistent run moved r²SCAN's conductance by at most 1.3%, its excess energy by 0.2% and its work function by 0.09 eV (2%). Two other settings matter more. ", "lab_check": "The conductance hasn't been checked against measurements. The work functions missed our check, on 24 clean faces of ten elements, in films of 1.5 nm or more, against Derry, Kern and Worth's recommended values (as arXiv:1902.07811 quotes them). On average r²SCAN's were 0.28 eV (5.9%) off, PBEsol's 0.20 eV (4.2%) and RPBE's 0.41 eV (8.7%), mostly too low, where our mark was 5%. Their changes between faces were 38 to 43% off, against a mark of 35%, though about 89% had the right sign.", "doubts": ["Some of these results are doubtful; see the notes after them."], "results": {"r²SCAN": {"ballistic_conductance_along": {"[2-1-10]": {"in_quanta_of_2e2_over_h": 2.29, "per_area_of_the_cross_section_per_fOhm_m2": 0.34, "the_bulk's_per_fOhm_m2": 0.703, "over_the_bulk's": 0.483, "quanta_with_the_chemical_potential_shifted_by_eV": {"-0.2": 3.3, "-0.1": 2.51, "+0.1": 2.64, "+0.2": 4.46}, "percent_in_the_up_spin": 50, "conductivity_over_the_bulk's_if_all_states_had_one_lifetime": 0.178}}, "density_of_states_at_the_chemical_potential_per_eV_and_atom_of_the_conductor": 0.55, "the_bulk's_density_of_states": 0.38, "work_function_eV": 4.23, "excess_energy_eV_per_atom": 1.203, "excess_energy_per_nominal_surface_J_m2": 2.94, "moments_in_the_atoms'_spheres_muB": {"least": -0.45, "most": 0.32, "sum": 0.01}}, "PBEsol": {"lengths_scaled_by": 0.9957, "ballistic_conductance_along": {"[2-1-10]": {"in_quanta_of_2e2_over_h": 3.13, "per_area_of_the_cross_section_per_fOhm_m2": 0.469, "the_bulk's_per_fOhm_m2": 0.692, "over_the_bulk's": 0.678, "quanta_with_the_chemical_potential_shifted_by_eV": {"-0.2": 3.73, "-0.1": 2.8, "+0.1": 3.86, "+0.2": 4.15}, "percent_in_the_up_spin": 46, "conductivity_over_the_bulk's_if_all_states_had_one_lifetime": 0.248}}, "density_of_states_at_the_chemical_potential_per_eV_and_atom_of_the_conductor": 0.781, "the_bulk's_density_of_states": 0.377, "work_function_eV": 4.23, "excess_energy_eV_per_atom": 1.26, "excess_energy_per_nominal_surface_J_m2": 3.1, "moments_in_the_atoms'_spheres_muB": {"least": -0.02, "most": 0.23, "sum": 0.22}}, "RPBE": {"lengths_scaled_by": 1.009, "ballistic_conductance_along": {"[2-1-10]": {"in_quanta_of_2e2_over_h": 2.85, "per_area_of_the_cross_section_per_fOhm_m2": 0.416, "the_bulk's_per_fOhm_m2": 0.679, "over_the_bulk's": 0.613, "quanta_with_the_chemical_potential_shifted_by_eV": {"-0.2": 3.61, "-0.1": 2.72, "+0.1": 3.62, "+0.2": 4.11}, "percent_in_the_up_spin": 49, "conductivity_over_the_bulk's_if_all_states_had_one_lifetime": 0.226}}, "density_of_states_at_the_chemical_potential_per_eV_and_atom_of_the_conductor": 0.732, "the_bulk's_density_of_states": 0.4, "work_function_eV": 4.07, "excess_energy_eV_per_atom": 1.056, "excess_energy_per_nominal_surface_J_m2": 2.53, "moments_in_the_atoms'_spheres_muB": {"least": -0.14, "most": 0.36, "sum": 0.07}}, "PBEsol+SOC": {"no_result": "It's magnetic in PBEsol, and we added spin–orbit coupling only where there are no moments."}}, "agreement_on_the_conductance_per_area": {"[2-1-10]": {"range_across_methods_as_percent_of_their_mean": 32, "it_is": "below the bulk's in every method"}}, "inside_the_wire": {"about": "In r²SCAN. The shares of the conductance along [2-1-10] weigh each state by its projections on the atoms' spheres, which favour d orbitals.", "a_bond_joins_atoms_of_the_ideal_cut_within_A": 2.61, "percent_of_the_bulk's_bonds_lost": 21, "mean_change_in_a_bond's_length_percent": -2.2, "widest_distance_across_between_nuclei_A": 7.0, "percent_of_atoms_that_lost_a_bond": 58, "percent_of_the_conductance_on_those": 60}, "structure_in_r²SCAN": {"repeat_A": [[3.0754, 0.0, 0.0]], "currents'_directions": {"[2-1-10]": [1.0, 0.0, 0.0]}, "atoms_A": [["N", 0.0, 5.072, 7.596], ["Ta", 1.538, 4.141, 8.805], ["Ta", 0.0, 6.792, 8.717], ["Ta", 1.537, 5.88, 6.234], ["Ta", 0.0, 3.317, 6.464], ["N", 1.538, 7.761, 7.568], ["N", 1.537, 2.195, 7.445], ["Ta", 1.538, 5.738, 11.047], ["Ta", 0.001, 3.183, 11.041], ["Ta", -0.001, 1.633, 8.735], ["N", 0.001, 4.912, 11.999], ["Ta", 0.0, 8.175, 6.195]], "their_moments_muB": [0.0, 0.05, -0.04, -0.08, 0.01, -0.02, 0.01, -0.04, -0.02, -0.31, 0.0, 0.44]}, "notes_on_the_results": {"doubts": ["It has moments in r²SCAN, unlike the bulk in these runs. r²SCAN tends to overestimate a metal's moments, so they may be too large or spurious."]}, "run_times": ["r²SCAN relaxation of a bulk crystal, in VASP, 2 runs (3 atoms): 51 to 266 s each on 16 vCPUs (AMD EPYC).", "r²SCAN bands of a bulk crystal, in VASP (3 atoms): 279 s on 32 vCPUs (Intel Xeon).", "PBEsol relaxation of a bulk crystal, in VASP, 2 runs (3 atoms): 14 to 103 s each on 16 vCPUs (AMD EPYC).", "PBEsol bands of a bulk crystal, in VASP (3 atoms): 78 s on 32 vCPUs (AMD EPYC).", "RPBE relaxation of a bulk crystal, in VASP, 2 runs (3 atoms): 65 to 81 s each on 16 vCPUs (AMD EPYC).", "RPBE bands of a bulk crystal, in VASP (3 atoms): 139 s on 32 vCPUs (AMD EPYC).", "PBEsol bands with spin–orbit coupling of a bulk crystal, in VASP (3 atoms): 361 s on 32 vCPUs (Intel Xeon).", "PBEsol relaxation of a wire, in VASP, 2 runs (12 atoms): 161 to 207 s each on 32 vCPUs (AMD EPYC, Intel Xeon).", "r²SCAN relaxation of a wire, in VASP, 2 runs (12 atoms): 443 to 955 s each on 32 vCPUs (AMD EPYC, Intel Xeon).", "r²SCAN single point of a wire, in VASP, 5 runs (12 atoms): 335 to 1,201 s each on 32 vCPUs (AMD EPYC, Intel Xeon).", "r²SCAN bands of a wire, in VASP (12 atoms): 1,881 s on 32 vCPUs (Intel Xeon).", "r²SCAN single point of a bulk crystal, in VASP (3 atoms): 217 s on 16 vCPUs (AMD EPYC).", "PBEsol bands of a wire, in VASP (12 atoms): 453 s on 32 vCPUs (AMD EPYC).", "PBEsol single point of a wire, in VASP (12 atoms): 226 s on 32 vCPUs (AMD EPYC).", "PBEsol single point of a bulk crystal, in VASP (3 atoms): 161 s on 16 vCPUs (AMD EPYC).", "RPBE bands of a wire, in VASP (12 atoms): 993 s on 32 vCPUs (AMD EPYC).", "RPBE single point of a wire, in VASP (12 atoms): 103 s on 32 vCPUs (AMD EPYC).", "RPBE single point of a bulk crystal, in VASP (3 atoms): 141 s on 16 vCPUs (AMD EPYC)."]}